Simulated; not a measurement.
{"formula": "CaRhF5", "space_group": "C2/c", "property": "band gap under pressure", "method": {"name": "r²SCAN, from cells of slightly less and more volume with the shape and atoms relaxed, at 0 K", "program": "dft", "known_error": "In our tests of r²SCAN on nine mostly stiff crystals without moments, the gap's dE/d ln V was on average 1.0 eV from the measured one and its dE/dP 7 meV per GPa, though a soft crystal's error per GPa can be many times that."}, "notes": ["The remaining notes are on the crystal's structure and ground state.", "In our tests on compounds of Rh, Ir, Pd, Pt or Au with oxygen or a halogen, the gap in r²SCAN was typically 30 to 50% narrower than HSE06's, which may itself be too wide."], "caution": "Some of these results are doubtful; see the notes after them.", "values": {"gap_slope_with_pressure_meV_per_GPa": 29.8, "gap_slope_with_log_volume_eV": -2.38, "least_direct_gap_slope_with_log_volume_eV": -2.38, "hydrostatic_bulk_modulus_GPa": 80.0}, "structure": {"cell": {"a": 9.096, "b": 6.588, "c": 7.59, "beta": 114.59}, "sites": [["Ca", "4e", 0, 0.459, 0.25], ["Rh", "4a", 0, 0, 0], ["F", "4e", 0, 0.0925, 0.25], ["F", "8f", 0.0124, 0.2981, 0.9713], ["F", "8f", 0.2356, 0.0254, 0.6226]], "relaxed_in": "r²SCAN", "starting_structure": "a calculated one from the Alexandria database"}, "ground_state": {"method": "r²SCAN", "program": "dft", "energy_above_hull_meV_per_atom": 33, "band_gap_eV": 1.28, "magnetic_order": "none"}, "notes_on_the_results": {"notes": ["With 2% less and more volume (steps of 0.02 in ln V), and the shape and atoms relaxed, the pressure changes by +1.62 and −1.58 GPa, which is a bulk modulus of 80.0 GPa. Each 1% of volume changes a by 0.33%, b by 0.37% and c by 0.33%, and the angles too.", "The r²SCAN gap changes by +49 meV when squeezed and by −47 meV when stretched, so dE/d ln V is −2.38 eV and dE/dP is 29.8 meV per GPa.", "The gap stays direct, so the least direct gap has nearly the same slope.", "Its elastic constants didn't settle whether the structure is mechanically stable, and these results are for it with its symmetry kept."]}, "run_times": {"this_property": ["r²SCAN relaxation in a fixed cell, 9 runs (14 atoms, 192 k-points): from 17 s (4 steps) to 27 s (1 step) on 16 vCPUs (Intel Xeon), summing to 3.2 min.", "r²SCAN single point with band energies, 3 runs (14 atoms, 48 k-points): from 8 s (bands at 42 k-points) to 10 s (bands at 56 k-points) on 4 vCPUs (AMD EPYC), summing to 28 s.", "Together these used 53 vCPU-minutes."]}}